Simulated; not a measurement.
{"step": "Al(CH3CH(CH2)CH3)(dmap)* → Al(CH3CH(CH2)CH3)* + dmap*", "abbreviations": {"CH3CH(CH2)CH3": "isobutyl, C4H9", "dmap": "1-dimethylamino-2-propoxide, C5H12NO"}, "face": "Ni₂Al₃(10-11)", "about": "Part of a network of reactions for the thermal atomic layer deposition of Ni2Al3 on itself. The slab was cut from the crystal at rev-vdW-DF2's lattice (a = 4.023, c = 4.895 Å), and is 8.5 Å thick, with its lowest 56% of atoms held and Al outermost. In rev-vdW-DF2 it had the lowest surface energy of 27 endings of 9 low-index faces that aren't polar, each in its smallest cell, at chemical potentials midway between those of the film's equilibria with its two neighbouring solids. In rev-vdW-DF2's tests of this slab with Cl, CO and an adatom, a finer k-mesh than the energies' moved an energy of adsorption by up to 0.01 eV (0.9%), a wider cell (where the site was the same) by 0.01 eV (0.9%), and more held layers by 0.04 eV (2.9%), where the percentages are of those energies' mean size.", "method": "Plane-wave PAW DFT in our DFT code. rev-vdW-DF2 made the structures and vibrations, from starts that learned potentials proposed, and r²SCAN+rVV10, optB88-vdW and RPBE are single points on those structures. optB88-vdW is close kin to rev-vdW-DF2, so their agreement shows little, and RPBE has no dispersion, so it binds large fragments too weakly. A star marks what is adsorbed. Each fragment is alone in its cell on a clean face, where a film that grows is crowded and rough. Energies are electronic, with no zero-point energy unless they say so. The slab is Al96Ni48, with its lowest 80 atoms held, in a cell of 1.93 nm² by 27.5 Å, with a dipole correction. Its k-mesh is 2×2 shifted for structures and 3×3 for energies, which are extrapolated from a Gaussian smearing of 0.2 eV. Each energy had a search for lower electronic states. rev-vdW-DF2's also tested for a magnet, and the other methods have spin only where it found one. Wavenumbers are with the slab held still, so by the reduced mass the stretch of a bond to one of its atoms is too low, by up to about half where that atom is much the lighter. Reactants and products are each at their lowest found, and apart, from runs that aren't among those timed here. Atoms count as bonded within 1.22 times the sum of their covalent radii plus 0.1 Å, and hollows of different stacking aren't told apart.", "search": "The learned potential PET-MAD began 32 scans, and refined the lowest, which it also tried at 24 other places. Another learned potential climbed from 32 copies of the lowest tops. DFT tried 2 of the lowest paths, and a lower one may exist. Moves between sites and conformers are taken to be faster than the step. One calculator jumped between all these structures, which is the likely cause of any warning on its trajectory's energy.", "known_errors": ["Against 15 barriers of small molecules on Ru, Rh, Ir and NiAl, derived from measurements (three are those of functionals that match molecular beams, one of them RPBE), the mean absolute error was 0.41 eV (46% of the mean size) in rev-vdW-DF2, 0.50 (55%) in r²SCAN+rVV10, 0.35 (39%) in optB88-vdW and 0.16 (18%) in RPBE. On average rev-vdW-DF2 put the 7 from the gas 0.56 eV (77%) too low, the 5 splittings on the surface 0.29 eV (31%) too low and the 3 recombinations 0.28 eV (22%) too high. In rev-vdW-DF2, 29 differences between them of over 0.2 eV (0.87 on average) were 58% off, and 86% had the right sign. So rev-vdW-DF2 missed our pass mark (0.2 eV and 25%, with differences under 50% off and 85% right in sign). RPBE met it. Trends between faces are barely tested. No measured case had a halogen, a precursor or a large ligand, or was on Mo or a silicide.", "In all 26 whole reactions that were checked against tabulated enthalpies (of metal halides, carbonyls and RuO₄), all four methods put the way from the gaseous precursor to the film too far uphill, by a mean 1.6 to 1.9 eV a molecule (47% to 57% of the mean size). Their spread doesn't show this error, and how it's shared among the steps is unknown.", "A random 162 steps were searched again on PET-MAD alone, about three times as hard and from another seed. In rev-vdW-DF2 its top was over 0.1 eV lower (about 14% of a typical barrier) in 24, and that much higher in 11. Only 10 of the lower ones were converged saddles that lead to the products, and those were at most 0.5 eV lower.", "As a test of the program alone, VASP made r²SCAN+rVV10 single points on the same structures for 1099 steps of smaller fragments without spin. Its barriers differed from our DFT code's by a mean 0.004 eV (0.6% of their mean size), and by at most 0.03."], "outcome": "The top is a saddle that was converged on DFT's forces, with a negative curvature along its mode. DFT relaxations from its two sides gave the structures before and after it. Those could stop at 0.05 eV/Å, so either may be a shelf and no true minimum. It's the highest point of a path of several stages, not all of which DFT followed.", "top_above_the_reactants_eV": {"rev-vdW-DF2": 0.86, "r²SCAN+rVV10": 0.88, "optB88-vdW": 0.89, "RPBE": 0.8, "range": "0.09 eV, 10% of their mean size (0.03 eV without RPBE)"}, "reaction_energy_eV": {"rev-vdW-DF2": -0.17, "r²SCAN+rVV10": -0.2, "optB88-vdW": -0.13, "RPBE": -0.27, "range": "0.14 eV, 73% of their mean size (0.07 eV without RPBE)", "signs": "agree"}, "rates": {"about": "By transition-state theory, at kT/h over the highest in free energy of the top and the two sides, with no tunnelling, diffusion or count of equivalent paths. Where two fragments meet, a constant is per site, and is to be multiplied by both coverages. The adsorbate's atoms vibrate harmonically on a rigid slab, with imaginary modes and those under 50 cm⁻¹ raised to that, which understates the entropy of what is loosely bound.", "°C": [200, 300, 400], "forward": {"rev-vdW-DF2_zero_point_change_to_the_top_eV": -0.04, "rev-vdW-DF2_prefactor_over_the_top_at_300_°C_per_s": "4.0e+12", "log10_rate_constant_per_s": {"rev-vdW-DF2": [3.8, 5.4, 6.5], "r²SCAN+rVV10": [3.6, 5.2, 6.3], "optB88-vdW": [3.5, 5.1, 6.2], "RPBE": [4.5, 5.9, 6.9], "range": [1.0, 0.8, 0.7], "range_without_RPBE": [0.3, 0.3, 0.3]}}, "backward": {"rev-vdW-DF2_zero_point_change_to_the_top_eV": -0.02, "rev-vdW-DF2_prefactor_over_the_top_at_300_°C_per_s": "4.4e+12", "log10_rate_constant_per_s": {"rev-vdW-DF2": [1.9, 3.8, 5.1], "r²SCAN+rVV10": [1.3, 3.3, 4.7], "optB88-vdW": [2.0, 3.9, 5.2], "RPBE": [1.5, 3.5, 4.8], "range": [0.7, 0.6, 0.5], "range_without_RPBE": [0.7, 0.6, 0.5]}}}, "in_rev-vdW-DF2": {"apart": {"Al(CH3CH(CH2)CH3)(dmap)*": "Al to 2 Al; O to 1 Al", "Al(CH3CH(CH2)CH3)*": "Al to 4 Al", "dmap*": "O to 2 Al; N to 1 Al"}, "along_the_path": {"before": {"eV_against_the_top_on_the_structures_mesh": -0.69, "parting_Al1–O21_Å": 1.9, "bonded": "Al to 4 Al; O to 1 Al; N to 1 Al"}, "top": {"eV_against_the_top_on_the_structures_mesh": 0.0, "parting_Al1–O21_Å": 3.31, "bonded": "Al to 4 Al; O to 1 Al; N to 1 Al"}, "after": {"eV_against_the_top_on_the_structures_mesh": -0.78, "parting_Al1–O21_Å": 3.73, "bonded": "Al to 4 Al; O to 2 Al; N to 1 Al"}}, "at_the_top": {"bonds_to_the_slab_Å": {"Al1–Al(s)": [2.5, 2.64, 2.71, 2.81], "O21–Al(s)": [1.8], "N25–Al(s)": [2.22]}, "own_bonds_Å": {"Al1–C2": 2.0, "C2–C5": 1.54, "C5–C7": 1.53, "C5–C11": 1.53, "C15–C19": 1.53, "C19–O21": 1.41, "C19–C22": 1.54, "C22–N25": 1.51, "N25–C26": 1.49, "N25–C30": 1.48}, "bader_charge_e": "not given, as its basins were doubtful", "work_function_eV": {"clean": 3.88, "with_it": 3.49}, "largest_move_of_a_slab_atom_Å": 0.5, "wavenumbers_cm-1": "180i 28 35 54 57 80 90 101 127 139 157 167 206 215 217 229 243 251 262 275 288 323 341 352 374 401 413 436 465 503 548 620 646 798 813 862 888 899 925 934 944 972 984 991 1037 1038 1074 1088 1107 1135 1137 1147 1161 1182 1204 1264 1281 1298 1307 1342 1344 1347 1361 1362 1381 1386 1398 1417 1418 1426 1429 1431 1437 1442 1442 1446 1449 1453 2663 2884 2897 2901 2902 2910 2913 2924 2937 2952 2956 2963 2977 2982 2988 2990 3000 3005 3023 3026 3034", "structure_Å": "Al1 0.00 0.00 1.89; C2 0.02 0.14 3.89; H3 -1.00 0.23 4.30; H4 0.53 1.09 4.12; C5 0.76 -1.03 4.58; H6 1.76 -1.12 4.12; C7 0.03 -2.36 4.37; H8 0.57 -3.19 4.84; H9 -0.08 -2.59 3.29; H10 -0.98 -2.32 4.81; C11 0.95 -0.75 6.07; H12 1.50 -1.57 6.57; H13 -0.03 -0.66 6.57; H14 1.50 0.18 6.24; C15 -3.96 1.53 3.99; H16 -4.68 1.10 4.70; H17 -2.97 1.59 4.48; H18 -4.28 2.55 3.72; C19 -3.85 0.68 2.72; H20 -4.89 0.64 2.29; O21 -3.02 1.35 1.80; C22 -3.42 -0.76 3.05; H23 -2.37 -0.90 2.73; H24 -3.46 -0.92 4.14; N25 -4.20 -1.89 2.43; C26 -3.62 -3.14 3.00; H27 -3.69 -3.12 4.10; H28 -2.56 -3.22 2.70; H29 -4.17 -4.01 2.62; C30 -5.61 -1.83 2.90; H31 -5.64 -1.82 4.01; H32 -6.12 -0.94 2.52; H33 -6.14 -2.72 2.54; Al(s) -1.29 -1.47 0.02; Al(s) 0.81 1.72 0.07; Al(s) -2.00 1.19 0.33; Al(s) 1.50 -1.00 0.16; Al(s) -4.03 -2.02 0.22"}}, "notes": ["Whatever has over nine atoms other than H is in a wider cell than the rest. Each energy is taken against its own cell's clean slab."], "run_times": ["a search for a fragment's poses with the learned potential PET-MAD (177 atoms): 1,401 s on 16 vCPUs (AMD EPYC).", "a search for a step's saddles with the learned potential PET-MAD (177 atoms): 5,389 s on 16 vCPUs (Intel Xeon).", "rev-vdW-DF2 search for a saddle and its ends in our DFT code, with the learned potential PET-MAD choosing the steps (177 atoms): 3,417 s on 16 vCPUs (Intel Xeon).", "rev-vdW-DF2 relaxation of a slab in our DFT code (144 atoms): 128 s on 16 vCPUs (Intel Xeon).", "rev-vdW-DF2 single point on a slab in our DFT code, with a search for lower electronic states, 2 runs (144 atoms): 99 to 707 s each on 16 vCPUs (AMD EPYC, Intel Xeon).", "r²SCAN+rVV10 single point on a slab in our DFT code, with a search for lower electronic states, 2 runs (144 to 177 atoms): 332 to 380 s each on 16 vCPUs (AMD EPYC, Intel Xeon).", "optB88-vdW single point on a slab in our DFT code, with a search for lower electronic states, 2 runs (144 to 177 atoms): 102 to 190 s each on 16 vCPUs (AMD EPYC).", "RPBE single point on a slab in our DFT code, with a search for lower electronic states, 2 runs (144 to 177 atoms): 76 to 138 s each on 16 vCPUs (AMD EPYC, Intel Xeon).", "searches for saddles and their ends with a learned potential, and not DFT (177 atoms): 31 s on one shared H100.", "a run of our DFT code that needed more memory (177 atoms): 327 s on 16 vCPUs (AMD EPYC).", "rev-vdW-DF2 single point on a slab in our DFT code, with a search for lower electronic states (177 atoms): 540 s on 32 vCPUs (Intel Xeon).", "rev-vdW-DF2 force constants of an adsorbate by finite differences in our DFT code, 6 runs (177 atoms): 1,235 to 7,123 s each on 16 vCPUs (AMD EPYC, Intel Xeon)."]}